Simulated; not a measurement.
{"title": "The residual resistivity of NiSi2 (fluorite) with vacancies on sites of Si, 2.9 for each 100 of all its sites, which is 4% of its Si sites", "composition, at.%": {"Ni": 34.3, "Si": 65.7}, "the perfect crystal": "NiSi2 (fluorite), Fm-3m (225)", "series": ["The residual resistivity of NiSi2 (fluorite) with vacancies on sites of Si", "The residual resistivity of NiSi2 (fluorite) with defects, about 3 for each 100 of all the crystal's sites", "The residual resistivity of silicides with vacancies on sites of Si, about 3 for each 100 of all the crystal's sites"], "method": "The Kubo–Greenwood formula, summed by our own script on the levels and velocities of plane-wave PAW DFT in VASP 6.6.1, in r²SCAN, PBEsol and LDA, all on structures that PBEsol relaxed at 400 eV on 2×2×2 k-points. Each method has one self-consistent run on each cell, on 8 other inequivalent k-points, at 400 eV, with a Gaussian smearing of 0.1 eV and the PBE PAW datasets Si and Ni. These cells have no spin, since PBEsol, begun with parallel moments, had kept none over 0.15 μB by the end of its relaxation, though its iterations can lose weak ones. A periodic cell conducts perfectly by itself, so each one's conductivity, as a mean over directions, was summed with an added scattering rate η of 0.1 to 0.5 eV (a Lorentzian's half width), and fitted to 1/(ρ + aη) + cη. The result is the cells' mean ρ, and the extrapolation is our own. The atoms are at rest, so it leaves out phonons, as well as grain boundaries, surfaces, spin–orbit coupling and localisation beyond the cell.", "structures found by": "Three supercells of different shapes each had 69 Ni and 138 Si sites. In each, 6 random Si atoms were taken out. Each cell was shaken and relaxed on the learned potential PET-MAD, and PBEsol then relaxed its atoms and its cell. The disorder is frozen in, and wasn't annealed. We didn't calculate whether the crystal would hold so much, or would hold it in this form, so a real film may instead have other defects, clusters or a second phase.", "our tests": "We compared about 680 of our results with about 3 defects for each 100 sites, in PBEsol, with the dilute limit by another method and program, which they needn't match exactly. In hosts with ample carriers, about 530 defects with no spin gave a median of 0.99 times that limit, with four fifths between 0.78 and 1.22 times, and all between 0.3 and 2.5. Another 70 weak scatterers, whose limit is under 5 µΩ·cm, gave 0.8 to 2.3 times, and 34 that were run with spin 0.2 to 1.9. In semimetals and other hosts with few carriers, 46 gave 0.1 to 3.3 times. That leaves out the cases that we call unresolved and ten whose guests lay in another place, and no larger amount was compared. The functionals share these errors, so their spread is no bound on them.", "lab check": "This method narrowly passed its lab check on crystals. r²SCAN (or PBEsol, for three with moments) was off by a factor of 1.32 on average, where our limit for passing is 1.35, against the measured residual resistivities of 21 crystals with 2 to 26% of vacancies or solutes. It gave 0.6 to 1.3 times the measured value, but 3.5 times for one nitride whose perfect crystal is unstable. It put in the right order all ten pairs that differ only in amount, and whose measured values differ by over 20%. None had interstitials or exchanged atoms, and none was of NiAl, TiN, Ru, Mo, Rh or Ir.", "results": {"r²SCAN": {"the residual resistivity, in µΩ·cm": 39.4, "the same from each cell alone, µΩ·cm": [44.6, 36.3, 37.3], "the same from η of 0.2 to 0.6 eV, µΩ·cm": 45.1, "the same for the perfect crystal, which should give zero, µΩ·cm": 1.5, "states at the Fermi level, per eV and atom": 0.22, "the perfect crystal's states there": 0.26}, "PBEsol": {"the residual resistivity, in µΩ·cm": 34.7, "the same from each cell alone, µΩ·cm": [36.7, 34.5, 33.0], "the same from η of 0.2 to 0.6 eV, µΩ·cm": 40.4, "the same for the perfect crystal, which should give zero, µΩ·cm": 0.9, "states at the Fermi level, per eV and atom": 0.26, "the perfect crystal's states there": 0.31}, "LDA": {"the residual resistivity, in µΩ·cm": 34.6, "the same from each cell alone, µΩ·cm": [36.4, 35.7, 31.8], "the same from η of 0.2 to 0.6 eV, µΩ·cm": 40.1, "the same for the perfect crystal, which should give zero, µΩ·cm": 0.8, "states at the Fermi level, per eV and atom": 0.27, "the perfect crystal's states there": 0.31}}, "the methods' range, as % of their mean": 13, "the resistivity over the number of defects for each 100 of all the sites, µΩ·cm": {"r²SCAN": 14, "PBEsol": 12, "LDA": 12}, "each element's rough share of the states at the Fermi level within the atoms' spheres, in r²SCAN, %": {"Ni": 68, "Si": 32}, "the relaxed cells, in PBEsol": {"density, g/cm³": 4.85, "the perfect crystal's density, g/cm³": 4.87, "swelling over the perfect crystal with as many sites, % by volume (unsure by 0.5 points or more)": -1.7, "the largest principal strain of any cell against the perfect crystal, at equal volumes, % (unsure by up to 2 points)": 0.4, "rms move of the atoms from their sites, Å": 0.06, "shortest and typical distance from an atom of the first element to the nearest of the second, Å": {"Ni–Ni": [3.63, 3.73], "Ni–Si": [2.24, 2.3], "Si–Si": [2.62, 2.66]}}, "the first cell": {"vectors, Å": [[5.33, -8.0, 8.024], [-10.74, -8.062, -2.683], [8.043, -8.035, -10.767]], "atoms, Å": [["Si", 4.0, -12.07, -6.75], ["Si", 3.99, -12.14, -9.44], ["Si", 6.71, -9.38, -6.74], ["Si", 6.7, -9.38, -9.42], ["Si", -1.25, -14.74, -9.42], ["Si", 1.29, -17.42, -6.74], ["Si", 4.0, -14.71, -4.09], ["Si", 3.98, -14.73, -6.83], ["Si", 6.7, -12.04, -4.06], ["Si", 6.7, -12.05, -6.73], ["Si", -1.36, -17.44, -6.74], ["Si", -1.34, -17.42, -9.42], ["Si", 1.33, -14.73, -6.81], ["Si", 3.99, -17.4, -4.09], ["Si", 6.68, -14.72, -1.38], ["Si", 6.69, -14.73, -4.06], ["Si", 9.37, -12.04, -3.96], ["Si", 1.3, -17.42, -4.07], ["Si", 6.66, -17.43, -1.4], ["Si", 4.02, -6.69, -6.75], ["Si", 9.35, -14.58, -1.38], ["Si", 1.29, -20.06, -1.39], ["Si", 1.2, -20.07, -4.06], ["Si", 3.97, -17.4, -1.4], ["Si", -1.35, -12.07, -9.42], ["Si", 1.34, -9.4, -6.72], ["Si", -1.34, -14.73, -6.76], ["Si", 1.33, -12.06, -3.95], ["Si", 1.33, -12.06, -6.72], ["Si", 4.03, -9.36, -4.05], ["Si", 4.01, -9.37, -6.75], ["Si", -4.03, -14.74, -6.75], ["Si", -4.02, -14.74, -9.43], ["Si", -1.36, -12.04, -6.71], ["Si", 1.3, -14.72, -4.09], ["Si", 3.96, -12.05, -1.36], ["Si", 3.99, -12.04, -4.05], ["Si", 6.68, -9.37, -1.38], ["Si", 6.67, -9.33, -4.08], ["Si", -1.39, -14.79, -4.06], ["Si", 1.31, -17.32, -1.38], ["Si", 3.99, -14.73, 1.33], ["Si", 4.0, -14.72, -1.43], ["Si", 6.63, -12.03, 1.3], ["Si", 6.73, -12.02, -1.39], ["Si", -1.38, -17.41, -1.38], ["Si", -1.38, -17.51, -4.06], ["Si", 1.31, -14.64, -1.38], ["Si", 6.63, -14.72, 1.31], ["Si", -6.72, -12.07, -6.77], ["Si", 9.34, -12.01, 1.18], ["Si", -4.04, -9.34, -6.72], ["Si", -4.05, -12.06, -6.75], ["Si", -1.34, -9.4, -4.01], ["Si", -1.35, -9.39, -6.71], ["Si", 1.33, -6.7, -4.05], ["Si", -1.35, -12.07, -4.04], ["Si", 1.32, -9.47, -1.34], ["Si", 1.34, -9.39, -4.02], ["Si", 4.0, -6.68, -1.36], ["Si", 4.01, -6.68, -4.07], ["Si", -4.04, -12.06, -4.05], ["Si", -1.37, -14.72, -1.38], ["Si", 3.98, -9.37, 1.32], ["Si", 3.99, -9.36, -1.37], ["Si", -4.04, -14.73, -1.36], ["Si", -4.04, -14.73, -4.05], ["Si", -1.27, -12.07, -1.32], ["Si", 1.32, -14.64, 1.3], ["Si", 3.92, -12.04, 3.97], ["Si", 3.89, -12.03, 1.29], ["Si", 6.66, -9.35, 4.0], ["Si", 6.66, -9.35, 1.3], ["Si", -1.37, -14.69, 1.34], ["Si", 1.31, -4.02, -4.05], ["Si", -6.71, -9.37, -4.03], ["Si", -1.4, -17.38, 1.29], ["Si", -4.04, -6.69, -4.01], ["Si", -4.05, -9.39, -4.04], ["Si", -1.37, -6.7, -1.35], ["Si", -1.37, -6.7, -4.04], ["Si", 1.33, -4.03, -1.36], ["Si", -4.01, -12.06, -1.36], ["Si", -1.39, -9.36, 1.35], ["Si", -1.35, -9.39, -1.39], ["Si", 1.29, -6.72, 1.34], ["Si", 1.32, -6.72, -1.36], ["Si", -6.72, -12.07, -1.35], ["Si", -6.72, -12.07, -4.06], ["Si", -4.03, -9.38, -1.35], ["Si", -1.29, -12.02, 1.42], ["Si", 1.3, -9.37, 3.99], ["Si", 1.3, -9.43, 1.31], ["Si", 4.01, -6.66, 4.01], ["Si", 4.0, -6.67, 1.32], ["Si", -3.98, -12.02, 1.33], ["Si", -1.4, -14.63, 4.04], ["Si", -4.02, -4.02, -1.4], ["Si", 1.2, -12.0, 3.91], ["Si", 3.98, -9.35, 6.68], ["Si", 3.99, -9.34, 3.99], ["Si", -4.06, -14.71, 4.01], ["Si", -4.04, -14.7, 1.31], ["Si", -9.4, -9.41, -4.03], ["Si", -6.71, -6.7, -1.27], ["Si", -6.72, -9.38, -1.35], ["Si", -4.06, -6.69, -1.29], ["Si", 6.68, -12.08, -9.42], ["Si", -1.37, -4.04, -1.35], ["Si", -9.4, -9.42, -1.35], ["Si", -4.07, -9.26, 1.31], ["Si", 6.66, -14.76, -6.75], ["Si", -1.45, -6.7, 1.33], ["Si", 9.37, -12.06, -6.7], ["Si", 1.33, -4.02, 1.33], ["Si", 1.35, -17.35, -9.43], ["Si", -3.96, -12.03, 4.0], ["Si", 6.67, -17.4, -4.07], ["Si", -1.38, -9.44, 3.99], ["Si", 9.37, -14.71, -4.04], ["Si", 1.31, -6.68, 4.0], ["Si", 1.35, -20.1, -6.74], ["Si", -6.72, -12.02, 1.32], ["Si", 4.02, -17.42, -6.74], ["Si", 6.63, -20.06, -4.2], ["Si", 4.02, -9.4, -9.41], ["Si", 9.37, -17.36, -4.07], ["Si", 12.05, -14.69, -1.38], ["Si", 12.08, -14.7, -4.11], ["Si", 3.96, -20.09, -4.07], ["Si", -1.36, -14.77, -12.07], ["Si", 1.34, -12.14, -9.46], ["Ni", -0.05, -16.14, -10.8], ["Ni", 2.66, -13.31, -10.87], ["Ni", 5.37, -10.72, -10.76], ["Ni", -0.02, -18.79, -8.08], ["Ni", 2.65, -16.15, -8.0], ["Ni", 5.38, -13.36, -8.05], ["Ni", 8.05, -10.72, -8.08], ["Ni", 2.65, -18.75, -5.4], ["Ni", 5.34, -16.06, -5.4], ["Ni", 8.03, -13.4, -5.4], ["Ni", 5.3, -18.73, -2.74], ["Ni", 8.02, -16.05, -2.7], ["Ni", 10.77, -13.42, -2.77], ["Ni", -2.7, -13.41, -10.74], ["Ni", -2.7, -16.08, -8.09], ["Ni", -0.04, -13.34, -8.03], ["Ni", 2.67, -10.72, -8.07], ["Ni", 5.37, -8.04, -8.08], ["Ni", -0.04, -16.08, -5.4], ["Ni", 2.66, -13.38, -5.39], ["Ni", 5.35, -10.7, -5.41], ["Ni", 0.01, -18.68, -2.67], ["Ni", 2.66, -16.05, -2.76], ["Ni", 5.36, -13.38, -2.74], ["Ni", 7.97, -10.64, -2.78], ["Ni", 5.32, -16.08, -0.06], ["Ni", 7.94, -13.4, 0.01], ["Ni", -5.38, -13.42, -8.08], ["Ni", -2.71, -10.7, -8.06], ["Ni", -2.71, -13.4, -5.4], ["Ni", 0.0, -10.71, -5.37], ["Ni", 2.68, -8.04, -5.39], ["Ni", -2.73, -16.08, -2.71], ["Ni", -0.08, -13.45, -2.76], ["Ni", 2.72, -10.67, -2.73], ["Ni", 5.35, -7.99, -2.71], ["Ni", -0.06, -16.05, -0.03], ["Ni", 2.74, -13.47, -0.04], ["Ni", 5.33, -10.68, -0.04], ["Ni", 5.31, -13.36, 2.66], ["Ni", 7.99, -10.69, 2.64], ["Ni", -5.39, -10.73, -5.4], ["Ni", -2.68, -8.08, -5.35], ["Ni", -5.38, -13.4, -2.71], ["Ni", -2.71, -10.74, -2.71], ["Ni", 0.0, -8.02, -2.72], ["Ni", 2.67, -5.35, -2.71], ["Ni", -2.71, -13.4, -0.03], ["Ni", -0.1, -10.63, -0.01], ["Ni", 2.66, -8.0, -0.01], ["Ni", -2.75, -16.07, 2.66], ["Ni", -0.04, -13.45, 2.67], ["Ni", 2.68, -10.65, 2.68], ["Ni", 5.34, -8.0, 2.66], ["Ni", 5.31, -10.7, 5.34], ["Ni", -8.05, -10.75, -2.71], ["Ni", -5.38, -8.07, -2.7], ["Ni", -2.69, -5.37, -2.7], ["Ni", -5.37, -10.74, -0.04], ["Ni", -2.67, -8.06, -0.07], ["Ni", 0.0, -5.36, -0.01], ["Ni", -5.37, -13.37, 2.63], ["Ni", -2.76, -10.65, 2.62], ["Ni", -0.03, -8.01, 2.67], ["Ni", 2.66, -5.34, 2.67], ["Ni", -2.79, -13.43, 5.39], ["Ni", 0.01, -10.62, 5.39], ["Ni", 2.67, -8.0, 5.33], ["Ni", 0.0, -0.02, 0.0]]}, "run_times": ["relaxations with the learned potential PET-MAD, and not DFT, 4 runs (201 to 207 atoms): 45 to 50 s each on 4 vCPUs (AMD EPYC).", "PBEsol test for moments, in VASP, 4 runs (201 to 207 atoms): 1,287 to 2,017 s each on 32 vCPUs (AMD EPYC, Intel Xeon).", "PBEsol relaxation, in VASP, 4 runs (201 to 207 atoms): 783 to 2,148 s each on 32 vCPUs (AMD EPYC).", "r²SCAN single point with optical matrix elements, in VASP, 6 runs (201 to 207 atoms): 1,593 to 3,221 s each on 32 vCPUs (AMD EPYC, Intel Xeon).", "PBEsol single point with optical matrix elements, in VASP, 6 runs (201 to 207 atoms): 1,306 to 2,448 s each on 32 vCPUs (AMD EPYC, Intel Xeon).", "LDA single point with optical matrix elements, in VASP, 6 runs (201 to 207 atoms): 1,118 to 2,445 s each on 32 vCPUs (AMD EPYC)."]}